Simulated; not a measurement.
{"film": "amorphous InGaZnO₄ (cooled at 270 K/ps)", "defect": "an oxygen vacancy", "method": "Plane-wave PAW DFT in VASP 6.6.1, with the potentials In_d, Ga_d_GW, Zn, O and H, at 450 eV, in a periodic amorphous cell of about 72 metal atoms, made self-consistent at the one k-point (¼, ¼, ¼). Each run begins with a rough one in PBEsol, which in a charged cell gives a BRMIX warning, as it starts from neutral atoms. Every run is a single point at a structure that r²SCAN relaxed in our DFT code, in a cell that a learned potential had quenched. A defect's structure is a minimum from a search about one site. It needn't be the lowest there, nor its charge the stable one. The cell has one defect for about 100 O, and a uniform background cancels any charge. Its O are matched to the perfect film's by the least movement, which also names any vacant site, and a distance from the defect is from the nearest of that site and its H. The O K edge is the absorption of X-rays by one O's 1s electron, in the dipole approximation, as the mean of three polarisations. The cell is made self-consistent, without spin, with a whole 1s electron or half of one taken from that O and from the cell, in the meta-GGA r²SCAN or LAK. With that density held, the empty levels are found at four special k-points. A line's energy is its level, plus the cost in total energy of the whole hole in the same functional, plus one constant for each method, which puts crystalline ZnO's highest peak at 537.6 eV, the median of seven published spectra, which span 1.1 eV. Lines are Gaussians, 1 eV wide at half height, and there are no vibrations or excitations of a second electron. Everything is for 528 to 548 eV. The edge is where the cross-section first reaches 0.25 Mb, the mean energy is weighted by it, and a peak is a maximum that stands out by 3% of the highest. An initial-state shift is the depth of r²SCAN's 1s level with no hole, less the mean in the perfect cell. For that, the levels of the half of the atoms that lie furthest from the defect are aligned with the perfect cell's. The O is the hydroxyl's, or at a vacancy the one within 4 Å whose level the vacancy changes most, up or down. It's compared with the O at the same site of the perfect film. A film's spectrum would be the mean over all its O. In, Ga and Zn count as bonded to O within 2.65, 2.35 and 2.5 Å, and to H within 2.45, 2.2 and 2.25, and H to O within 1.3.", "film's_making": "The film is modelled by 8 cubic, periodic and stoichiometric cells of 168 atoms, with no surface and no hydrogen of their own. A learned potential cooled each from a melt, at 270 K/ps from 1,900 to 700 K, at no pressure. r²SCAN relaxed the cells to zero pressure, though a cube keeps a shear stress of about 1 GPa, and aged them: it put a vacancy (neutral, and +2) or a proton at each O, or a hydride beside each metal atom, relaxed, undid that and relaxed again, and kept any form that was over 0.04 eV lower with no O–O or metal–metal bond. A wider search can still find lower ones. A sputtered or ALD film isn't made so, and its structure may differ.", "known_errors": "At three sites in r²SCAN with a whole hole, a 3×3×3 mesh in place of the four k-points changed the cross-section by 1% on average, and moved the edge and peaks by at most 0.1 eV, though a faint peak can come or go. No larger cell was tried, and no second code has repeated a spectrum.", "lab_check": "Six measured peaks of crystalline β-Ga₂O₃, In₂O₃ and Mg(OH)₂ were compared with our nearest ones. On the scale that we had fixed beforehand, from the highest peaks of ZnO and MgO, r²SCAN's with a whole hole were 1.0 eV off on average, or 30% of the peaks' spacing, which misses our bar of 15%. That matched different peaks of MgO, so after seeing the spectra we set the scale here on ZnO alone. On it the miss is 0.5 eV (15%) with a whole hole in either functional, which is no fresh test. Half a hole does as well on the oxides, but gives no separate first peak in the hydroxide. The heights weren't checked, and we found no measured spectrum of a film like these or of a defect.", "series": "O K edges: oxygen vacancies in amorphous InGaZnO₄ (cooled at 270 K/ps)", "cell": {"name": "cell 2, site 133", "atoms_with_no_defect": "In24 Ga24 Zn24 O96", "side_Å": 13.05, "film's_density_g/cm³": 5.75}, "charge": "0", "metals_about_the_vacant_site_in_the_perfect_film": "InGaZn2", "atoms_within_4_Å_of_the_defect_or_described_below,_by_their_numbers_in_this_cell,_xyz_in_Å": "the vacant site: 0.00 0.00 0.00; Zn 51: -0.94 0.81 1.11; Zn 56: 0.71 -1.32 0.73; Ga 46: -1.19 -0.68 -0.96; O 142: 1.67 -0.51 -0.73; O 81: 0.60 0.28 2.19; In 1: 1.17 1.77 -1.07; O 114: 0.00 2.50 0.57; O 127: -0.69 -2.50 -0.33; O 118: -0.49 -1.41 -2.61; O 140: -0.59 1.70 -2.52; O 85: -2.82 0.09 -1.52; In 15: 1.74 -0.95 -2.77; Zn 57: 3.42 -0.13 0.05; O 73: 2.94 1.71 0.50; O 77: -2.67 0.82 2.06; O 165: 1.71 -2.23 2.10; In 23: 1.72 2.12 2.24; Zn 61: 0.51 -1.11 3.48; O 98: 2.40 1.17 -2.69; Ga 38: -0.29 -3.34 -2.12; In 22: -3.86 0.91 0.21", "about_this_form": ["In r²SCAN this form's highest filled level lies 0.3 to 0.7 eV under the conduction edge. ", "The film doesn't go back once this defect is undone, so its changes include a lasting rearrangement."], "O": "atom 165", "is": "the most changed O within 4 Å", "neighbours_(and_how_many_O_each_metal_has)": "Zn at 1.88 Å (4 O), Zn at 1.92 Å (4 O), Zn at 1.98 Å (4 O), Zn at 2.14 Å (5 O)", "from_the_defect_Å": 3.51, "in_the_perfect_film": "Zn at 1.91 Å (4 O), Zn at 1.92 Å (4 O), Zn at 1.97 Å (4 O), Zn at 2.08 Å (4 O)", "moved_from_there_Å": 0.08, "initial-state_shift_in_r²SCAN_eV": -0.21, "of_which_the_change_from_the_perfect_film_eV": -0.65, "absorption_in_the_perfect_film": {"cross-section_in_Mb_at_every_0.5_eV_from_528_eV": {"r²SCAN, whole hole": "0.00 0.00 0.00 0.00 0.00 0.00 0.03 0.08 0.17 0.34 0.57 0.77 1.03 1.35 1.38 1.13 0.84 0.65 0.63 0.69 0.74 0.69 0.59 0.52 0.45 0.40 0.37 0.37 0.38 0.36 0.34 0.33 0.30 0.34 0.44 0.53 0.50 0.41 0.35 0.35 0.37", "r²SCAN, half a hole": "0.00 0.00 0.00 0.00 0.00 0.01 0.04 0.10 0.21 0.36 0.47 0.59 0.86 1.22 1.44 1.35 1.09 0.91 0.87 0.93 0.94 0.88 0.79 0.69 0.58 0.51 0.49 0.49 0.45 0.42 0.41 0.36 0.36 0.44 0.56 0.60 0.52 0.43 0.40 0.41 0.42", "LAK, whole hole": "0.00 0.00 0.00 0.00 0.00 0.01 0.04 0.09 0.20 0.39 0.62 0.83 1.11 1.36 1.29 1.01 0.76 0.62 0.62 0.68 0.71 0.66 0.55 0.48 0.41 0.38 0.36 0.36 0.37 0.34 0.32 0.31 0.29 0.34 0.44 0.50 0.47 0.39 0.35 0.34 0.36"}, "peaks_in_eV_(and_Mb)": {"r²SCAN, whole hole": "534.8 (1.41), 538.0 (0.74), 545.6 (0.53)", "r²SCAN, half a hole": "535.1 (1.45), 537.9 (0.95), 545.4 (0.60)", "LAK, whole hole": "534.6 (1.38), 538.0 (0.71), 545.6 (0.51)"}, "edge_eV": {"r²SCAN, whole hole": 532.26, "r²SCAN, half a hole": 532.15, "LAK, whole hole": 532.16}, "mean_energy_eV": {"r²SCAN, whole hole": 538.56, "r²SCAN, half a hole": 538.8, "LAK, whole hole": 538.45}}, "absorption_with_the_defect": {"cross-section_in_Mb_at_every_0.5_eV_from_528_eV": {"r²SCAN, whole hole": "0.00 0.00 0.00 0.00 0.00 0.01 0.03 0.10 0.26 0.48 0.66 0.86 1.07 1.13 1.03 0.77 0.60 0.60 0.70 0.79 0.78 0.68 0.56 0.51 0.51 0.53 0.54 0.49 0.43 0.43 0.45 0.46 0.44 0.39 0.38 0.39 0.39 0.37 0.36 0.35 0.34", "r²SCAN, half a hole": "0.00 0.00 0.00 0.00 0.01 0.03 0.07 0.15 0.30 0.45 0.56 0.75 0.96 1.14 1.13 0.91 0.77 0.75 0.87 0.98 0.94 0.81 0.69 0.63 0.64 0.71 0.69 0.58 0.54 0.54 0.56 0.57 0.51 0.46 0.47 0.47 0.45 0.44 0.41 0.40 0.40", "LAK, whole hole": "0.00 0.00 0.00 0.00 0.00 0.01 0.05 0.13 0.30 0.51 0.70 0.91 1.09 1.08 0.92 0.68 0.56 0.59 0.70 0.78 0.75 0.64 0.52 0.48 0.50 0.52 0.52 0.47 0.42 0.42 0.42 0.44 0.42 0.38 0.37 0.38 0.37 0.36 0.36 0.34 0.34"}, "peaks_in_eV_(and_Mb)": {"r²SCAN, whole hole": "534.4 (1.13), 537.7 (0.80), 543.6 (0.46)", "r²SCAN, half a hole": "534.7 (1.18), 537.6 (0.98), 540.7 (0.72), 543.3 (0.57)", "LAK, whole hole": "534.2 (1.10), 537.6 (0.78), 540.8 (0.52)"}, "edge_eV": {"r²SCAN, whole hole": 531.98, "r²SCAN, half a hole": 531.85, "LAK, whole hole": 531.87}, "mean_energy_eV": {"r²SCAN, whole hole": 538.67, "r²SCAN, half a hole": 538.92, "LAK, whole hole": 538.59}}, "change_from_the_perfect_film_eV": {"edge": {"r²SCAN, whole hole": -0.28, "r²SCAN, half a hole": -0.3, "LAK, whole hole": -0.29}, "mean energy": {"r²SCAN, whole hole": 0.12, "r²SCAN, half a hole": 0.12, "LAK, whole hole": 0.14}}, "run_times": ["r²SCAN ground state, with core levels and field gradients, in VASP, 2 runs (167 to 168 atoms): 674 to 799 s each on 16 vCPUs (AMD EPYC).", "r²SCAN single point with a core hole, and its absorption at that density, in VASP, 2 runs (167 to 168 atoms): 2,569 to 2,673 s each on 16 vCPUs (AMD EPYC, Intel Xeon).", "r²SCAN single point with half a core hole, and its absorption at that density, in VASP, 2 runs (167 to 168 atoms): 2,615 to 2,884 s each on 16 vCPUs (AMD EPYC, Intel Xeon).", "LAK single point with a core hole, and its absorption at that density, in VASP, 2 runs (167 to 168 atoms): 2,083 to 4,536 s each on 16 vCPUs (AMD EPYC, Intel Xeon).", "LAK ground state, with core levels and field gradients, in VASP, 2 runs (167 to 168 atoms): 580 to 852 s each on 16 vCPUs (Intel Xeon)."]}